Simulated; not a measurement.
{"material": "I-4 Ni₃P(110) on P6₃/mmc MnSb(10-11)", "family": "joints between two conductors", "design": {"substrate": "MnSb", "film": "Ni3P", "fit": 1}, "method": "One abrupt interface between two stoichiometric slabs in vacuum, at 0 K, with the film strained to the substrate. Indices are on the axes of each space group's standard setting. Each crystal was relaxed beforehand in r²SCAN+rVV10 in VASP. The learned potential PET-MAD ranked its faces and endings, and with D3 chose the arrangement, and but for magnetic metals and some other magnets set the film's thinning and inner displacements and each slab's far face, which DFT holds as they are. r²SCAN+rVV10 in our DFT code (PAW, 480 eV, dipole correction) relaxed up to 6 Å on each side of the interface, and the same atoms of each slab alone, for up to three pairs of endings. The values are those of the pair with the highest work of separation less the cost of its two cuts, which is the potential's less what the bare slabs gain in DFT.", "check_against_measurements": {"summary": "The works were compared with published values for 30 pairs. The 6 pairs of solid elements, whose values rest on estimated surface energies, were 0.27 J/m² off (root mean square), but the 24 of a metal on a carbide, nitride or boride, mostly measured as liquid drops and then raised by 28% (the median by which the solid metals' calculated surface energies exceed their liquids' measured surface tensions), were 1.3 J/m² too high on average, and their differences hardly beat predicting none (1.15 against 1.26 J/m²). The work functions of 41 faces, nearly all of elements, were 0.31 eV off, and 0.11 eV too low on average. Works between other compounds, and the distance, are unchecked. About a fifth of the library was added after this comparison: most of its magnets, ordered alloys and semimetals, every crystal of over 24 atoms, and those with Pr, Nd or a noble gas.", "properties": {"work of separation": {"bar": "missed, with an error in a change of 1.18 J/m², against a bar of 0.45 and 1.44 for predicting no change", "least_change_taken_as_resolved": "1.45 J/m²"}, "contact potential": {"bar": "missed, with an error in a change of 0.41 eV, against a bar of 0.30 and 0.82 for predicting no change", "least_change_taken_as_resolved": "0.45 eV"}}}, "warnings": ["r²SCAN often makes a magnetic metal's moments too large, as it may MnSb's.", "Nothing tests how far the two crystals would react in time, or whether this interface could be grown. Other faces, endings or oxygen contents can give very different values."], "substrate": {"formula": "MnSb", "space_group": "P6_3/mmc", "lattice_lengths_A": [4.125, 4.125, 5.763], "face": "(10-11)", "cells_in_the_ending": 1, "outer_planes_before_relaxing": "Mn, MnSb at 1.4 Å, Sb at 1.8 Å", "on_the_relaxed_bare_face": "each element's outermost atom lies at a depth of 0.0 Å for Mn and 0.9 Å for Sb", "bare_work_function_eV": 3.52}, "film": {"formula": "Ni3P", "space_group": "I-4", "lattice_lengths_A": [8.844, 8.844, 4.317], "face": "(110)", "cells_in_the_ending": 1, "outer_planes_before_relaxing": "Ni₂, NiP at 0.4 Å, P at 1.0 Å, Ni at 1.3 Å", "on_the_relaxed_bare_face": "each element's outermost atom lies at a depth of 0.0 Å for Ni and 0.1 Å for P", "note": "The lattice lengths are the unstrained crystal's, and the bare levels the strained film's.", "bare_work_function_eV": 4.88}, "fit": "3 cells of Ni₃P(110) on 3 of MnSb(10-11), with [1-13] along [1-10-1], in 83.9 Å² and 144 atoms; the film is strained by +4.7% and −1.1% in the plane and −1.6% along its normal", "values": {"work_of_separation_J_per_m2": 2.26, "shortest_distance_across_A": 2.27, "contact_potential_eV": 1.36}, "standard_errors": {}, "definitions": {"work_of_separation_J_per_m2": "The energy to part the interface into two relaxed slabs, with the film still strained.", "shortest_distance_across_A": "The shortest distance between an atom of the substrate and one of the film.", "contact_potential_eV": "The film's work function less the substrate's, on the bare faces that join."}, "search": ["the learned potential PET-MAD, with D3's dispersion, relaxed 32 placings of 2 pairs of endings, and has a work of separation of 3.49 J/m² for this one", "MnSb ends, before relaxing and in one cell of its face, in Mn, MnSb at 1.4 Å, Sb at 1.8 Å", "Ni₃P ends, before relaxing and in one cell of its face, in Ni₂, NiP at 0.4 Å, P at 1.0 Å, Ni at 1.3 Å", "the potential has no spin, and was given V in place of Mn", "in the search, magnetic MnSb kept its bulk's structure throughout"], "other_endings": ["in the same DFT with MnSb ending in MnSb, Sb at 0.5 Å, Mn at 1.8 Å, which ranks 0.57 J/m² behind: contact potential +0.17 eV and work of separation 1.78 J/m², with a bare work function of 4.71 eV for MnSb and Ni–Sb nearest across (its joined cell's furthest atom, of Mn, moved 0.46 Å)"], "bonding": "shortest distance across 2.27 Å (P–Mn, the film's atom first); contacts within 1.17 times their covalent radii and 0.7 Å of both atoms' shortest: P–Mn 3.6 per nm² at 2.27–2.75 Å, Ni–Mn 17.9 per nm² at 2.45–3.07 Å, Ni–Sb 4.8 per nm² at 2.54–2.90 Å", "magnetism": ["bulk MnSb is ferromagnetic, with 3.8 µB on Mn and 3.7 µB for each formula unit, which came lowest from 6 collinear starts in VASP's r²SCAN before it was relaxed, by 80 meV for each magnetic atom; longer and non-collinear orders weren't tried, and the real crystal's may differ", "in our DFT code's spheres, which differ from VASP's, its magnetic atoms nearest the interface have 3.3 to 3.7 µB on Mn, against 4.2 µB on Mn at the bare face; inside the slab they have 3.8 µB on Mn", "with spins started as in the bulk, the joined cell has 88.4 µB, and its parts 90.7"], "moments_of_the_structures_atoms_bohr_magnetons": [-0.23, 4.01, -0.25, 3.81, -0.2, 3.78, -0.17, 3.79, -0.16, 3.76, -0.16, 3.91, -0.14, 3.92, -0.12, 3.27, -0.23, 4.0, -0.24, 3.81, -0.2, 3.77, -0.18, 3.79, -0.16, 3.8, -0.17, 3.85, -0.15, 3.68, -0.12, 3.74, -0.23, 4.01, -0.24, 3.81, -0.2, 3.79, -0.18, 3.85, -0.16, 3.84, -0.17, 3.84, -0.13, 3.96, -0.13, 3.44, 0.0, 0.0, 0.0, 0.0, 0.0, -0.0, -0.01, -0.0, 0.0, 0.0, -0.0, 0.0, 0.0, 0.0, 0.0, 0.0, 0.0, 0.0, -0.0, 0.0, -0.0, 0.03, 0.01, 0.04, -0.02, 0.01, 0.02, 0.0, 0.16, -0.0, 0.17, 0.16, -0.0, 0.0, 0.0, 0.0, -0.0, 0.01, 0.0, -0.01, -0.0, 0.0, 0.01, 0.0, -0.0, 0.0, -0.0, 0.0, 0.01, 0.01, 0.0, 0.0, 0.0, 0.02, 0.0, 0.0, 0.03, -0.0, 0.0, -0.02, 0.02, -0.03, 0.06, 0.22, 0.0, 0.0, 0.0, 0.0, 0.0, 0.0, -0.0, 0.0, 0.0, -0.0, 0.01, 0.0, 0.0, 0.0, -0.01, -0.0, 0.01, 0.01, 0.0, 0.0, -0.0, -0.01, -0.01, 0.02, 0.03, -0.0, 0.14, -0.0, 0.09, 0.0, 0.21, -0.03], "structure": {"cell_A": [[-6.187, -6.78, 0.0], [6.187, -6.78, 0.0], [0.0, 0.0, 35.84]], "symbols": "Sb Mn Sb Mn Sb Mn Sb Mn Sb Mn Sb Mn Sb Mn Sb Mn Sb Mn Sb Mn Sb Mn Sb Mn Sb Mn Sb Mn Sb Mn Sb Mn Sb Mn Sb Mn Sb Mn Sb Mn Sb Mn Sb Mn Sb Mn Sb Mn Ni Ni P Ni P Ni Ni Ni Ni Ni Ni P Ni P Ni Ni Ni Ni P Ni P Ni Ni Ni Ni Ni Ni P Ni P Ni Ni Ni Ni P Ni P Ni Ni Ni Ni Ni Ni P Ni P Ni Ni Ni Ni P Ni P Ni Ni Ni Ni Ni Ni P Ni P Ni Ni Ni Ni P Ni P Ni Ni Ni Ni Ni Ni P Ni P Ni Ni Ni Ni P Ni P Ni Ni Ni Ni Ni Ni P Ni P Ni Ni", "substrate_atoms": 48, "positions_from_the_learned_potential_A": [[0.0, -5.05, 6.53], [-2.06, -3.2, 6.78], [-0.0, -1.34, 7.03], [-2.06, -5.65, 8.3], [-2.06, -3.17, 9.56], [-0.0, -1.31, 9.82], [-0.0, -6.24, 10.07], [-0.0, -3.76, 11.34], [0.0, -1.28, 12.6], [-0.0, -6.21, 12.85], [-2.06, -4.36, 13.11], [4.12, -8.66, 14.37], [0.0, -6.18, 15.64], [-2.06, -4.33, 15.89], [-0.0, -2.48, 16.14], [-2.06, -6.78, 17.41], [4.12, -5.05, 6.53], [2.06, -3.2, 6.78], [-2.06, -8.12, 7.03], [2.06, -5.65, 8.3], [2.06, -3.17, 9.56], [-2.06, -8.09, 9.82], [4.12, -6.24, 10.07], [-2.06, -10.54, 11.34], [-2.06, -8.06, 12.6], [4.12, -6.21, 12.85], [2.06, -4.36, 13.11], [-4.12, -8.66, 14.37], [4.12, -6.18, 15.64], [2.06, -4.33, 15.89], [-2.06, -9.26, 16.14], [2.06, -6.78, 17.41], [-4.12, -5.05, 6.53], [-0.0, -9.98, 6.78], [2.06, -8.12, 7.03], [-0.0, -12.43, 8.3], [0.0, -9.95, 9.56], [2.06, -8.09, 9.82], [-4.12, -6.24, 10.07], [2.06, -10.54, 11.34], [2.06, -8.06, 12.6], [-4.12, -6.21, 12.85], [-0.0, -11.14, 13.11], [-0.0, -8.66, 14.37], [-4.12, -6.18, 15.64], [-0.0, -11.11, 15.89], [2.06, -9.26, 16.14], [0.0, 0.0, 17.41], [0.42, -9.9, 29.31], [-3.41, -4.17, 29.22], [1.0, -12.13, 29.15], [-1.17, -2.98, 29.04], [4.52, -7.55, 28.73], [2.68, -8.77, 28.31], [0.17, -8.63, 27.31], [1.37, -10.85, 27.2], [-2.39, -4.11, 26.92], [-1.25, -1.85, 26.79], [2.37, -8.71, 25.89], [0.48, -11.95, 25.59], [0.12, -9.67, 25.05], [4.05, -7.61, 25.04], [2.24, -10.91, 24.73], [-1.57, -3.15, 24.66], [0.53, -12.18, 23.36], [2.88, -8.64, 23.35], [1.08, -9.88, 23.01], [5.01, -7.36, 22.97], [-1.55, -2.89, 22.47], [-3.41, -4.16, 22.15], [0.14, -10.93, 21.26], [1.35, -8.63, 21.16], [3.72, -8.51, 20.86], [-1.17, -4.02, 20.68], [2.25, -10.96, 19.8], [0.35, -9.65, 19.43], [-0.02, -11.69, 18.78], [-2.29, -2.96, 19.03], [2.07, -8.68, 18.68], [4.23, -7.55, 18.5], [0.42, -0.86, 29.31], [-3.41, -8.69, 29.22], [1.0, -3.09, 29.15], [-1.17, -7.5, 29.04], [-1.66, -5.29, 28.73], [-3.5, -6.51, 28.31], [0.17, -13.15, 27.31], [1.37, -1.81, 27.2], [-2.39, -8.63, 26.92], [-1.25, -6.37, 26.79], [-3.81, -6.45, 25.89], [0.48, -2.91, 25.59], [0.12, -0.63, 25.05], [-2.14, -5.35, 25.04], [-3.94, -8.65, 24.73], [-1.57, -7.67, 24.66], [0.54, -3.17, 23.36], [-3.29, -6.38, 23.33], [-5.09, -7.62, 23.02], [-1.19, -5.11, 22.97], [-1.54, -7.4, 22.45], [-3.41, -8.7, 22.09], [0.15, -1.91, 21.3], [-4.83, -6.37, 21.17], [-2.4, -6.21, 20.8], [-1.18, -8.7, 20.74], [-4.11, -9.06, 19.74], [0.43, -0.78, 19.51], [-0.12, -2.84, 18.65], [-2.47, -7.83, 19.32], [-4.06, -6.35, 18.75], [-1.65, -4.98, 18.55], [0.42, -5.38, 29.31], [2.78, -6.43, 29.22], [1.0, -7.61, 29.15], [-1.17, -12.02, 29.04], [-1.66, -9.81, 28.73], [2.68, -4.25, 28.31], [0.17, -4.11, 27.31], [1.37, -6.33, 27.2], [3.79, -6.37, 26.92], [-1.25, -10.89, 26.79], [2.37, -4.19, 25.89], [0.48, -7.43, 25.59], [0.12, -5.15, 25.05], [-2.14, -9.87, 25.04], [2.24, -6.39, 24.73], [4.62, -5.41, 24.66], [0.53, -7.66, 23.36], [2.89, -4.14, 23.31], [1.08, -5.37, 23.0], [-1.19, -9.67, 23.0], [4.65, -5.17, 22.4], [2.79, -6.43, 22.16], [0.13, -6.39, 21.24], [1.33, -4.21, 21.1], [3.71, -4.13, 20.72], [4.99, -6.37, 20.57], [2.27, -6.43, 19.82], [0.43, -5.16, 19.29], [-0.06, -7.31, 18.85], [3.97, -5.32, 18.83], [2.14, -4.26, 18.27], [-1.72, -9.82, 18.54]], "relaxed_positions_A": [[0.0, -5.05, 6.53], [-2.06, -3.2, 6.78], [0.0, -1.34, 7.03], [-2.06, -5.65, 8.3], [-2.06, -3.17, 9.56], [0.0, -1.31, 9.82], [0.0, -6.24, 10.07], [0.0, -3.76, 11.34], [-0.0, -1.29, 12.61], [0.01, -6.22, 12.81], [-2.05, -4.38, 13.14], [4.14, -8.72, 14.42], [0.06, -6.15, 15.54], [-2.07, -4.31, 16.12], [0.1, -2.67, 16.21], [-1.95, -6.97, 16.98], [4.12, -5.05, 6.53], [2.06, -3.2, 6.78], [-2.06, -8.12, 7.03], [2.06, -5.65, 8.3], [2.06, -3.17, 9.56], [-2.06, -8.09, 9.82], [4.12, -6.24, 10.07], [-2.06, -10.54, 11.34], [-2.05, -8.06, 12.59], [4.14, -6.22, 12.85], [2.07, -4.38, 13.05], [-4.13, -8.65, 14.37], [4.13, -6.22, 15.62], [2.12, -4.35, 15.8], [-2.05, -9.4, 16.03], [2.0, -6.53, 17.41], [-4.12, -5.05, 6.53], [0.0, -9.98, 6.78], [2.06, -8.12, 7.03], [0.0, -12.43, 8.3], [0.0, -9.95, 9.56], [2.06, -8.09, 9.82], [-4.12, -6.24, 10.07], [2.06, -10.54, 11.34], [2.08, -8.06, 12.6], [-4.12, -6.21, 12.88], [-0.0, -11.18, 13.17], [0.04, -8.7, 14.37], [-4.11, -6.15, 15.71], [0.04, -11.1, 16.26], [2.05, -9.14, 16.24], [0.0, -0.19, 17.12], [0.26, -9.77, 29.33], [-3.57, -4.04, 29.24], [0.84, -12.01, 29.17], [-1.34, -2.85, 29.05], [4.36, -7.42, 28.74], [2.52, -8.64, 28.33], [0.01, -8.5, 27.33], [1.21, -10.72, 27.22], [-2.55, -3.98, 26.93], [-1.41, -1.72, 26.81], [2.21, -8.58, 25.91], [0.32, -11.82, 25.6], [-0.04, -9.54, 25.07], [3.89, -7.48, 25.05], [2.08, -10.78, 24.75], [-1.73, -3.02, 24.68], [0.37, -12.06, 23.37], [2.72, -8.54, 23.36], [0.91, -9.75, 23.0], [4.85, -7.29, 22.99], [-1.72, -2.8, 22.46], [-3.6, -4.07, 22.14], [-0.02, -10.82, 21.26], [1.14, -8.51, 21.13], [3.54, -8.46, 20.86], [-1.35, -3.97, 20.68], [2.1, -10.92, 19.75], [0.24, -9.64, 19.38], [-0.19, -11.79, 18.8], [-2.38, -2.96, 19.01], [2.02, -8.59, 18.73], [4.32, -7.45, 18.65], [0.26, -0.73, 29.33], [-3.57, -8.56, 29.24], [0.84, -2.96, 29.17], [-1.34, -7.37, 29.05], [-1.83, -5.16, 28.74], [-3.67, -6.38, 28.33], [0.01, -13.02, 27.33], [1.21, -1.68, 27.22], [-2.55, -8.5, 26.93], [-1.41, -6.24, 26.81], [-3.98, -6.32, 25.91], [0.32, -2.78, 25.6], [-0.04, -0.5, 25.07], [-2.3, -5.22, 25.05], [-4.1, -8.52, 24.75], [-1.73, -7.54, 24.68], [0.37, -3.01, 23.37], [-3.46, -6.27, 23.34], [-5.26, -7.49, 23.0], [-1.35, -5.0, 23.0], [-1.71, -7.33, 22.46], [-3.61, -8.6, 22.12], [-0.01, -1.78, 21.25], [-5.01, -6.24, 21.13], [-2.6, -6.15, 20.86], [-1.41, -8.58, 20.7], [-4.11, -8.71, 19.72], [0.28, -0.57, 19.45], [-0.2, -2.78, 18.75], [-2.42, -7.48, 19.14], [-4.15, -6.31, 18.6], [-1.82, -5.11, 18.6], [0.26, -5.25, 29.33], [2.61, -6.3, 29.24], [0.84, -7.49, 29.17], [-1.34, -11.89, 29.05], [-1.83, -9.68, 28.74], [2.52, -4.12, 28.33], [0.01, -3.98, 27.33], [1.21, -6.2, 27.22], [3.63, -6.24, 26.93], [-1.41, -10.76, 26.81], [2.21, -4.06, 25.91], [0.32, -7.3, 25.6], [-0.04, -5.02, 25.07], [-2.3, -9.74, 25.05], [2.08, -6.26, 24.75], [4.46, -5.28, 24.68], [0.38, -7.54, 23.37], [2.73, -4.0, 23.34], [0.92, -5.22, 23.0], [-1.35, -9.54, 23.0], [4.47, -5.06, 22.45], [2.61, -6.33, 22.2], [-0.02, -6.26, 21.28], [1.18, -4.01, 21.1], [3.56, -3.95, 20.8], [4.77, -6.25, 20.68], [2.14, -6.35, 19.85], [0.28, -5.08, 19.36], [-0.17, -7.26, 18.91], [3.82, -5.16, 18.96], [2.01, -4.09, 18.48], [-1.82, -9.68, 18.54]], "largest_force_eV_per_A": 0.078}, "run_times": ["structure search with the learned potential PET-MAD and D3 (144 atoms): 354 s on 16 vCPUs (AMD EPYC).", "r²SCAN+rVV10 relaxation of a slab in our DFT code, 6 runs (48 to 144 atoms): 70 to 3,650 s each on 16 vCPUs (AMD EPYC).", "r²SCAN+rVV10 single point of a slab in our DFT code, 2 runs (144 atoms): 379 to 677 s each on 60 vCPUs (AMD EPYC, Intel Xeon).", "r²SCAN+rVV10 single point of a slab in our DFT code, 3 runs (48 to 96 atoms): 126 to 160 s each on 16 vCPUs (AMD EPYC, Intel Xeon)."]}